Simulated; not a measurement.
{"formula": "Tl5Ce2F12", "space_group": "C2/m", "property": "band gap", "method": {"name": "HSE06, without phonons or spin–orbit coupling", "program": "dft", "known_error": "We have no test on such magnets, and in our tests on 44 magnetic insulators of 3d metals HSE06 missed the measured gap by 0.7 eV on average."}, "notes": ["Spin–orbit coupling, which is left out, may narrow or close this gap.", "In our tests on 202 insulators with thallium, it took 0.15 eV off the gap in the median, and up to 1.0.", "HSE06 with spin–orbit coupling isn't set up here for magnets.", "Coordinates of k are in the reciprocal axes of the conventional cell.", "The remaining notes are on the crystal's structure and ground state.", "r²SCAN+U can choose the wrong magnetic order, or give one to a crystal that really has none."], "caution": "The crystal's structure or ground state is in some doubt; see the notes after the results.", "structure": {"cell": {"a": 13.862, "b": 8.173, "c": 6.658, "beta": 93.23}, "sites": [["Tl", "2a", 0, 0, 0], ["Tl", "4i", 0.2393, 0, 0.4595], ["Tl", "4i", 0.3337, 0, 0.962], ["Ce", "4h", 0, 0.2543, 0.5], ["F", "4i", 0.0686, 0, 0.6299], ["F", "4i", 0.4465, 0, 0.6517], ["F", "8j", 0.1125, 0.1933, 0.2738], ["F", "8j", 0.1199, 0.3103, 0.7338]], "relaxed_in": "r²SCAN+U (U = 1 eV on Ce)", "starting_structure": "a calculated one from the Alexandria database"}, "values": {"band_gap_eV": 0.19, "gap_type": "direct", "valence_top_at": "zone-boundary point k = (0.5, 0.5, 0)", "conduction_bottom_at": "zone-boundary point k = (0.5, 0.5, 0)", "least_direct_gap_eV": 0.19, "band_gap_with_spin_orbit_eV": null, "sizes_of_the_largest_moments_within_atomic_spheres_μB": {"Ce": 0.48}}, "ground_state": {"method": "r²SCAN+U", "program": "dft", "energy_above_hull_meV_per_atom": 26, "band_gap_eV": 0.0, "band_gap_with_spin_orbit_eV": 0.0, "magnetic_order": "ferromagnetic", "kind_of_order_is_decided_in_this_method": false}, "notes_on_the_results": {"notes": ["Both edges belong to the majority spin.", "The remaining notes are on the crystal's structure and ground state.", "The magnetic order is undecided, since the lowest states are too close to rank with confidence.", "The crystal comes out as a metal with its U, which suits insulators: a U favours moments, and an order of charges or orbitals that would open a gap can be missed."]}, "run_times": {"this_property": ["HSE06 single point with band energies, 3 runs (19 atoms, 50 k-points, bands at 7 k-points, spin-polarised): 11 to 15 min each on 32 vCPUs (Intel Xeon), summing to 39 min.", "PBEsol+U single point, 2 runs (19 atoms, 9 k-points, spin-polarised): 21 to 23 s each on 4 vCPUs (Intel Xeon).", "PBEsol+U search for the lowest filling of the orbitals (19 atoms, 9 k-points, spin-polarised, light settings): 3.6 min on 4 vCPUs (Intel Xeon).", "Together these used 21 vCPU-hours."]}}